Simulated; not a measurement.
{"formula": "LiHgPaCl6", "space_group": "P-31c", "property": "refractive index and optical absorption", "method": {"name": "r²SCAN+rVV10 by independent particles, moved to HSE06's gap, without excitons, local fields, phonons or spin–orbit coupling", "program": "dft", "known_error": "In our tests on 54 crystals with direct gaps over 1.2 eV, it missed the refractive index measured below the gap by 3% on average, while Abbe numbers were about a quarter too high, and absorption near the edge was often only half the measured."}, "notes": ["If p, d or f levels of Hg and Pa form a band edge, spin–orbit coupling mixes them, which can brighten a weak or forbidden transition, though not one that parity forbids. r²SCAN+rVV10 misplaces the f levels of Pa, so the transitions from or to them are unreliable.", "The onsets share the error of HSE06's gap. In our three tests on gaps that end in an empty f level, HSE06 without spin–orbit coupling lay 0 to 1.1 eV above the measured optical gap.", "Coordinates of k are in the reciprocal axes of the conventional cell.", "The remaining notes are on the crystal's structure and ground state.", "Few compounds of Pa have been made, so a missing competing phase is likelier than usual.", "Where empty 5f levels set the gap, that in r²SCAN+rVV10 can be far narrower than a hybrid functional's, and we haven't tested it against measurement.", "With spin–orbit coupling a gap in r²SCAN+rVV10 is usually too narrow, so it needn't be nearer the real one than the gap without."], "caution": "Some of these results are doubtful; see the notes after them.", "structure": {"cell": {"a": 6.471, "c": 16.758}, "sites": [["Li", "2c", "1/3", "2/3", 0.25], ["Hg", "2b", 0, 0, 0], ["Pa", "2d", "2/3", "1/3", 0.25], ["Cl", "12i", 0.0001, 0.3516, 0.663]], "relaxed_in": "r²SCAN+rVV10", "starting_structure": "a calculated one from the Alexandria database"}, "values": {"refractive_index_at_long_wavelengths": 1.82, "electronic_permittivity": 3.32, "refractive_index_at_589_nm": 1.99, "refractive_index_at_589_nm_by_polarisation": {"across c": 1.93, "along c": 2.11}, "birefringence_at_long_wavelengths": 0.046, "birefringence_at_589_nm": 0.178, "abbe_number": null, "onset_of_direct_absorption_at_1_per_μm_eV": 2.3, "onset_above_band_gap_eV": 0.28, "onset_of_direct_absorption_at_10_per_μm_eV": 2.36, "direct_absorption_at_589_nm_per_μm": 0.26, "efficiency_of_an_ideal_solar_cell_0.5_μm_thick_by_direct_absorption_percent": 8.5}, "ground_state": {"method": "r²SCAN+rVV10", "program": "dft", "energy_above_hull_meV_per_atom": 72, "magnetic_order": "none"}, "notes_on_the_results": {"notes": ["Every transition is moved up by 0.87 eV, which makes the least direct gap 2.03 eV, as in HSE06. That is also its band gap, to within 0.02 eV.", "The transition across r²SCAN+rVV10's least direct gap, at a point near k = (0.33, 0.33, 0.35), is forbidden or nearly so: its Kane energy 2|p|²/m is under 0.01 eV. The first transition at that point whose mean Kane energy is 1 eV or more lies 2.93 eV higher.", "The polarisations' onsets lie close together: their spread, from where one reaches 1 per μm to where all do, is 0.01 eV.", "Up to 9 eV, the mean ε₂, smoothed by 0.1 eV, has 6 peaks, of which the lowest in energy and the most prominent are 1.5 at 2.4 eV, 2.0 at 2.9 eV, 3.0 at 4.9 eV and 4.2 at 7.0 eV.", "Light of 589 nm lies above the direct gap, so the index there is the real part of a complex one, which we haven't tested and which can change fast with the wavelength. The mean index doesn't rise from 656 nm to 486, where it is 1.93 and 1.75, so it has no Abbe number.", "Sunlight (AM1.5G) offers 14.2 mA/cm² above the band gap of 2.02 eV, of which a film 500 nm thick on a mirror, with no reflection at its front, absorbs 5.4. With only the radiative loss of a perfect absorber with that gap, a film's efficiency would be 8.5%.", "Spin–orbit coupling, which is left out, narrows the least direct gap by 0.16 eV, and may move the onsets by as much. The absorption at 589 nm could then be much stronger.", "The remaining notes are on the crystal's structure and ground state.", "The crystal's strongest bonds, judged by their lengths, formed layers before its relaxation, and now form a three-dimensional network."]}, "run_times": {"this_property": ["HSE06 single point with band energies (18 atoms, 48 k-points, bands at 2 k-points): 3.0 min on 32 vCPUs (Intel Xeon).", "r²SCAN+rVV10 single point with independent-particle optics (18 atoms, 48 k-points, 206 bands, k·p interpolation between the k-points): 1.8 min on 4 vCPUs (Intel Xeon).", "r²SCAN+rVV10 single point with independent-particle optics (18 atoms, 48 k-points, 1 k-point for the optics, 54 empty bands): 72 s on 4 vCPUs (Intel Xeon).", "Together these used 1.8 vCPU-hours."]}}